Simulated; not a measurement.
{"formula": "Cs2TlFeF6", "space_group": "Fm-3m", "property": "orbital make-up of the electronic states", "method": {"name": "r²SCAN+U (U = 2.5 eV on Fe), with Löwdin's projections of the states", "program": "our DFT code", "known_error": "In our tests on eleven compounds of Cr to Ni, VASP's U, which acts on other orbitals than our DFT code's, gave the d states 1 to 9 points more of the valence edge, in one made the lowest empty state another band's, and moved the d states' centre up by up to 0.4 eV and the anion's p down by up to 0.6 in the five where those were compared, while another choice of orbitals often changes a share by 10 to 60% of itself."}, "notes": ["Our DFT code projects the states on free atoms' orbitals, made orthogonal by Löwdin's method, and our own script averages over energy, so counts and shares are approximate.", "A shell's centre is the mean energy of the middle 80% of its filled states, over all its element's atoms, and its marks are the means around their 10% and 90% points. Its count includes its share of the bonds, so a formally empty shell has one too.", "What a shell has below the lowest energy that is counted, as in the 2s bands of N, O and F, is left out, so its count can be short.", "Energies are from the valence-band top, and states are counted down to −12 eV, or −17 for Cs 5p and Tl 6s. A shell may have gaps between its marks, so its centre is a mean and needn't be a level. Weight in a distant band can pull a mark far out, and the centre too.", "The U lowers the filled states of the shell that it acts on and raises the empty ones, so these figures depend on its size.", "The shares of the highest filled and the lowest empty state are means over any states that are degenerate with them. Those within 0.3 eV can differ, since a flatter band nearby can outweigh that state.", "The rest of the states lies in shells that aren't named, such as most elements' outer s, or in no orbital, as between the atoms. Most metals' empty p shells aren't projected on, so their neighbours' counts and shares take in part of that weight.", "The empty d shell of Cs isn't projected on, so the other atoms' shares take in part of that weight.", "These states are calculated without spin–orbit coupling, which would split Cs 5p and Tl 6p.", "The remaining notes are on the crystal's structure and ground state.", "In our tests on five chlorides and bromides, the gap in r²SCAN with a U was up to 1.5 eV too narrow. We have tested no fluoride, whose gap may be several eV too narrow.", "r²SCAN+U can choose the wrong magnetic order, or give one to a crystal that really has none."], "structure": {"cell": {"a": 9.226}, "sites": [["Cs", "8c", 0.25, 0.25, 0.25], ["Tl", "4a", 0, 0, 0], ["Fe", "4b", 0.5, 0.5, 0.5], ["F", "24e", 0.2889, 0, 0]], "relaxed_in": "r²SCAN+U (U = 2.5 eV on Fe)", "starting_structure": "a calculated one from the Materials Project"}, "values": {"filled_shells": {"Cs 5p": {"electrons_per_atom": 5.9, "centre_eV": -6.51, "lower_mark_eV": -6.8, "upper_mark_eV": -5.7}, "Tl 6s": {"electrons_per_atom": 1.8, "centre_eV": -2.22, "lower_mark_eV": -5.5, "upper_mark_eV": -0.2}, "Tl 6p": {"electrons_per_atom": 0.4, "centre_eV": -4.32, "lower_mark_eV": -6.8, "upper_mark_eV": -1.9}, "Fe 3d": {"electrons_per_atom": 5.5, "centre_eV": -5.89, "lower_mark_eV": -7.1, "upper_mark_eV": -2.1}, "F 2p": {"electrons_per_atom": 5.7, "centre_eV": -2.93, "lower_mark_eV": -4.9, "upper_mark_eV": -2.0}}, "shares_within_0.3_eV_of_the_valence_band_top_percent": {"F 2p": 49, "Tl 6s": 37, "Fe 3d": 11, "Tl 6p": 1, "the rest": 3}, "shares_within_0.3_eV_of_the_conduction_band_bottom_percent": {"Fe 3d": 92, "F 2p": 7, "the rest": 1}, "shares_of_the_highest_filled_state_percent": {"F 2p": 51, "Tl 6s": 37, "Fe 3d": 9, "the rest": 2}, "shares_of_the_lowest_empty_state_percent": {"Fe 3d": 92, "F 2p": 7, "the rest": 1}}, "ground_state": {"method": "r²SCAN+U", "program": "our DFT code", "energy_above_hull_meV_per_atom": 0, "magnetic_order": "antiferromagnetic"}, "notes_on_the_results": {"notes": ["The highest energy at which Cs 5p holds most of the states is −6.13 eV, and the next band begins 0.25 eV above that."]}, "run_times": {"this_property": ["Our DFT code, r²SCAN+U single point with density of states (20 atoms, 5×5×5 k-mesh, 10×10×10 k-mesh for the density of states, spin-polarised): 48 s on 16 vCPUs (AMD EPYC)."]}}